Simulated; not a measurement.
{"title": "Pd dissolved in Nb", "series": ["Guests in Nb, between the sites", "Guests in Nb, on the host's site", "Pd in elemental metals, between the sites", "Pd in elemental metals, on the host's site"], "method": "Plane-wave PAW DFT in our DFT code, in a neutral periodic cell of the ideal crystal, of fixed size, at 0 K, with no zero-point energy or spin–orbit coupling. The learned potential PET-OMat-S 1.0 proposed starting structures, and gives none of the values. r²SCAN relaxed them with quicker settings: a 2×2×2 k-mesh, a smearing of 0.2 eV, coarser grids, larger cores for a host's late metals, and plane waves that fade out around 390 eV. r²SCAN's energies are single points at those structures, on a 5×5×5 mesh (interpolated from a coarser one) with that cutoff at 390 eV and a search for lower electronic and magnetic states, and are extrapolated from a smearing of 0.1 eV to none. PBEsol, RPBE and optB86b-vdW gave single points on the coarse mesh, with spin only where r²SCAN has moments and with those structures stretched to each one's own lattice, and take r²SCAN's correction for the mesh.", "definitions": "A solution energy is that of putting one guest atom in the crystal, and is positive where that costs energy. The guest comes from face-centred cubic Pd. A removed host atom joins the host. A relaxation volume is by how much the defect would swell a free crystal, from the cell's pressure. The strain energy is roughly what that swelling would take off the solution energy, and hasn't been taken off. A route's highest saddle includes the making of any vacancy, and so is its activation energy in equilibrium, along its easiest direction. Routes and sites that aren't listed aren't compared, and may be lower.", "known_errors": "These solution energies haven't been checked against measurements. Fast diffusers' activation energies in Ti and Zr were on average 24% off the measured ones. That misses our mark for the values. In tests, a final mesh 1.6 times as dense moved 9 solution energies by 0.03 eV on average (0.9% of their size, and 0.06 eV at most). Cells of twice the size moved 15 solution energies by 0.05 eV on average (1.4% of their size, and 0.19 eV at most). VASP in our DFT code's place moved 9 solution energies by 0.01 eV on average (0.3% of their size, and 0.03 eV at most).", "host": {"name": "Nb", "structure": "body-centred cubic", "space_group": "Im-3m (229)", "r²SCAN lattice constants, Å": [3.304, 3.304, 3.304], "r²SCAN bulk modulus, GPa": 175, "supercell": "108 sites, at least 14.02 Å from their images"}, "sites": {"on the Nb site": {"solution energy, eV": {"r²SCAN": -0.87, "PBEsol": -0.9, "RPBE": -0.81, "optB86b-vdW": -0.87}, "agreement": "r²SCAN, PBEsol, RPBE and optB86b-vdW put it from -0.90 to -0.81 eV, a spread of 10% of r²SCAN's value.", "in r²SCAN": {"guest's nearest atoms' distances, Å": {"Nb": [2.87, 2.87, 2.87, 2.87, 2.87, 2.87, 2.88, 2.88, 3.29, 3.29, 3.29, 3.29, 3.29, 3.29]}, "guest's Bader charge, e": -1.37, "guest's Bader volume, Å³": 21.1, "guest's moment, μB": 0.0, "relaxation volume, Å³": -3.8, "those distances in the perfect crystal, Å": {"Nb": [2.86, 2.86, 2.86, 2.86, 2.86, 2.86, 2.86, 2.86, 3.3, 3.3, 3.3, 3.3, 3.3, 3.3]}, "guest's distance from the site, Å": 0.0, "largest move of a host atom, Å": 0.02, "strain energy of the fixed cell, eV": 0.0, "atoms around the guest (x y z from it, Å)": "Nb 1.66 1.65 1.66; Nb -1.66 -1.66 1.66; Nb 1.66 1.66 -1.66; Nb 1.65 -1.66 -1.66; Nb -1.66 1.66 1.66; Nb -1.66 -1.66 -1.66; Nb -1.66 1.66 -1.66; Nb 1.66 -1.66 1.66; Nb 0.00 3.29 0.00; Nb 3.29 0.00 0.00; Nb 0.00 -3.29 0.00; Nb 0.00 0.00 3.29; Nb -3.29 0.00 0.00; Nb 0.00 0.00 -3.29"}}, "added, as an interstitial": {"solution energy, eV": {"r²SCAN": 2.35, "PBEsol": 2.7, "RPBE": 2.48, "optB86b-vdW": 2.65}, "agreement": "r²SCAN, PBEsol, RPBE and optB86b-vdW put it from 2.35 to 2.70 eV, a spread of 15% of r²SCAN's value.", "in r²SCAN": {"form": "The guest lies off the sites, 1.22 Å from the nearest. Empty or shared site: Nb (1.2 Å from the guest). An atom of Nb lies off the sites, 2.36 Å from the guest.", "guest's nearest atoms' distances, Å": {"Nb": [2.36, 2.49, 2.49, 2.71, 2.72]}, "guest's Bader charge, e": -1.42, "guest's Bader volume, Å³": 19.6, "guest's moment, μB": 0.0, "relaxation volume, Å³": 24.3, "atoms around the guest (x y z from it, Å)": "Nb 1.67 0.00 -1.67; Nb -1.01 2.03 1.03; Nb -1.02 -2.03 1.02; Nb -2.58 0.00 -0.85; Nb 0.85 0.00 2.58; Nb -0.74 -1.64 -2.50; Nb 2.50 1.64 0.74; Nb -0.74 1.64 -2.51; Nb 2.51 -1.64 0.74; Nb -2.47 0.00 2.47", "strain energy of the fixed cell, eV": 0.17}}}, "compared": {"lowest of these sites": {"r²SCAN": "Nb site", "PBEsol": "Nb site", "RPBE": "Nb site", "optB86b-vdW": "Nb site"}, "each route's highest saddle over the guest on its lowest site, eV": {"as an interstitial": {"r²SCAN": 3.44, "PBEsol": 3.82, "RPBE": 3.49, "optB86b-vdW": 3.73}}}, "run_times": ["r²SCAN relaxation of the perfect supercell, in our DFT code (108 atoms): 98 s on 16 vCPUs (AMD EPYC).", "r²SCAN single points at the full cutoff, on the fine mesh with a search for lower electronic states, and on the coarse mesh, in our DFT code (108 atoms): 810 s on 16 vCPUs (AMD EPYC).", "single points in PBEsol, RPBE, optB86b-vdW, in our DFT code (108 atoms): 197 s on 8 vCPUs (AMD EPYC).", "relaxations of a reference crystal or molecule in each functional, in our DFT code, 4 runs (1 atoms): 5 to 12 s each on 8 vCPUs (AMD EPYC, Intel Xeon).", "a search for single sites' forms with the learned potential PET-OMat-S 1.0, which only proposes structures (108 atoms): 51 s on 4 vCPUs (AMD EPYC).", "r²SCAN relaxations of one site, in our DFT code (108 atoms): 180 s on 8 vCPUs (AMD EPYC 9755).", "r²SCAN single points at the full cutoff, on the fine mesh with a search for lower electronic states, and on the coarse mesh, in our DFT code, 3 runs (108 to 109 atoms): 38 to 39 s each on one H100.", "single points in PBEsol, RPBE, optB86b-vdW, in our DFT code, 2 runs (108 to 109 atoms): 12 to 16 s each on one H100.", "a search for forms and paths with the learned potential PET-OMat-S 1.0, which only proposes structures (109 atoms): 321 s on 8 vCPUs (Intel Xeon).", "a stretch of the search for the lowest path, which is many r²SCAN relaxations and elastic bands, in our DFT code (109 atoms): 170 s on one H100."]}